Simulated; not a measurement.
{"material": "amorphous Sb₆₀Ge₆Se₃₄", "family": "selector and phase-change alloys", "design": {"base": "Sb", "second": "Se", "second_percent": 34, "third": "Ge", "third_percent": 6, "fourth": null, "fourth_percent": 0}, "nominal_atomic_percent": {"Ge": 6.0, "Sb": 60.0, "Se": 34.0}, "method": "One cell of this glass, which learned potentials quenched from the melt and DFT then relaxed. One cell's values scatter about the glass's. The melts were cooled under a load, which was chosen to bring six trial glasses near their measured densities. So fast a quench leaves more disorder than a real glass has, and the composition may really crystallise or unmix. VASP then calculated the cells in r²SCAN+rVV10 at one k-point, without spin. A cell counts as relaxed if no force is over 0.15 eV/Å. A learned potential proposes how the ions follow a strain or a field, and directions in which it slides are pinned. That can leave one cell's modulus a fifth too high. The moduli are Voigt's averages, an upper bound. Neighbours are counted within 0.4 Å of the sum of their covalent radii but not across four-membered rings, and their means are over the atoms. The mean bond length averages each kind of bond's median. The formation energy is from the elements' crystals and molecules, whose runs had their own cutoff and k-meshes, with no correction. The electrons' responses are plain r²SCAN's. The spectrum is of independent electrons on a finer mesh, with the empty bands raised by HSE06's shift. Tauc's line is fitted where α is 100,000 to 400,000 per cm. The index is at 1550 nm, from that spectrum alone. The index leaves out the defects' absorption, below the Tauc gap or under 0.25 eV in r²SCAN. A nearly gapless cell's index can be a fifth from the others'.", "check_against_measurements": {"summary": "Against measurements on chalcogenide films and glasses, this method's mean error, and its root-mean-square error in a change, were: density 3% low and 4% (32 cases, and 1 with no value); Young's modulus 14% low and 20% (32 cases); index 7% high and 11% (18 cases); dielectric constant κ 4% high and 24% (8 cases, and 2 with no value); Tauc gap 22% low and 29% (27 cases). Over amorphous materials of all sorts, they were 1% high and 2% for 50 bond lengths, and 1% high and 13% for 53 coordination numbers. Between like materials the Tauc gap did no better than predicting no change. There were too few cases to judge dielectric constant κ. No formation energy or thermal conductivity was compared.", "properties": {"density": {"bar": "met", "least_change_taken_as_resolved": "10%"}, "Young's modulus": {"bar": "missed, with an error in a change of 20%, against a bar of 13% and 44% for predicting no change", "least_change_taken_as_resolved": "22%"}, "refractive index": {"bar": "missed, with an error in a change of 11%, against a bar of 3.5% and 22% for predicting no change", "least_change_taken_as_resolved": "13%"}, "mean bond length": {"bar": "missed, with an error in a change of 2.7% among films, against a bar of 2% and 22% for predicting no change", "least_change_taken_as_resolved": "4%"}, "mean coordination number": {"bar": "missed, with an error in a change of 13% (15% among films), against a bar of 10% and 69% for predicting no change", "least_change_taken_as_resolved": "17%"}}, "failed": {"Tauc gap, between like materials": "an error in a change of 29%, against a bar of 9% and 24% for predicting no change"}}, "atoms_in_the_cell": {"Ge": 6, "Sb": 60, "Se": 34}, "density_g_per_cm3": 5.728, "youngs_modulus_gpa": 28.786, "mean_coordination": 2.88, "mean_bond_length_angstrom": 2.746, "formation_energy_ev_per_atom": -0.035, "bulk_modulus_gpa": 20.432, "shear_modulus_gpa": 11.376, "failures": [], "structure_from_the_learned_potential": {"cubic_cell_side_angstrom": 14.273, "positions_angstrom": {"Ge": [[7.907, 10.848, 5.025], [5.169, 7.079, 13.835], [0.513, 6.184, 3.14], [1.782, 12.496, 2.652], [7.669, 9.231, 12.313], [7.155, 4.749, 2.004]], "Sb": [[1.697, 10.376, 11.487], [9.81, 7.601, 10.406], [2.903, 7.649, 8.863], [10.892, 1.947, 7.184], [12.856, 8.743, 8.615], [13.603, 7.084, 5.373], [3.089, 6.697, 6.196], [4.383, 13.711, 4.789], [7.8, 1.447, 10.564], [2.082, 7.933, 1.861], [6.775, 5.198, 12.8], [1.386, 13.192, 0.078], [12.932, 2.673, 3.399], [9.12, 13.741, 0.175], [5.661, 12.862, 1.086], [4.106, 2.49, 6.6], [11.09, 3.808, 10.946], [5.899, 6.032, 5.84], [4.409, 5.942, 1.838], [9.97, 12.212, 12.171], [13.906, 6.761, 10.496], [5.149, 9.198, 9.812], [3.349, 11.991, 6.893], [4.184, 11.389, 3.062], [2.763, 2.395, 1.693], [11.637, 6.317, 12.238], [4.286, 5.297, 9.993], [11.829, 4.24, 5.526], [11.186, 1.401, 14.123], [11.743, 7.652, 1.206], [5.598, 11.891, 8.738], [6.316, 0.953, 2.695], [1.311, 6.579, 13.663], [10.186, 10.076, 6.376], [9.215, 3.731, 8.726], [8.057, 8.656, 1.625], [10.64, 6.175, 7.926], [9.108, 13.457, 7.741], [11.527, 8.545, 3.936], [13.918, 9.707, 1.176], [1.712, 4.156, 6.666], [6.179, 14.122, 12.349], [3.687, 1.325, 9.772], [1.388, 9.172, 5.22], [5.466, 3.601, 4.296], [8.08, 3.021, 5.458], [7.073, 8.418, 7.879], [8.787, 10.617, 8.766], [5.606, 9.676, 5.699], [13.824, 12.386, 10.967], [1.042, 10.074, 7.891], [9.57, 4.853, 3.739], [12.808, 13.635, 2.513], [0.898, 2.991, 12.319], [13.527, 1.72, 8.39], [8.93, 0.619, 3.885], [13.927, 13.005, 8.125], [13.951, 11.23, 3.706], [10.684, 11.848, 1.704], [12.89, 1.575, 11.195]], "Se": [[1.994, 0.274, 3.918], [9.312, 7.338, 4.675], [1.63, 4.151, 3.764], [1.774, 0.693, 11.445], [7.451, 11.649, 11.594], [4.28, 13.023, 10.757], [3.347, 4.367, 14.236], [14.184, 8.756, 12.57], [3.358, 7.558, 12.355], [7.386, 13.142, 5.559], [2.707, 10.999, 13.797], [13.145, 5.45, 1.546], [12.005, 10.588, 10.241], [5.79, 7.887, 3.761], [7.686, 6.017, 10.512], [5.22, 2.38, 11.657], [9.501, 2.935, 12.864], [10.496, 2.404, 2.223], [5.984, 9.323, 0.033], [5.648, 4.115, 8.052], [12.687, 0.528, 4.847], [10.157, 14.154, 10.328], [6.933, 2.605, 0.784], [12.859, 5.004, 8.69], [11.297, 12.346, 6.289], [12.712, 11.797, 14.191], [2.143, 3.9, 9.487], [2.026, 14.045, 7.79], [3.702, 0.25, 0.147], [7.849, 11.196, 2.644], [6.725, 0.574, 8.367], [9.587, 9.63, 13.881], [0.438, 2.055, 0.504], [8.523, 6.023, 0.274]]}}, "structure_relaxed_by_dft": {"cubic_cell_side_angstrom": 14.458, "positions_angstrom": {"Ge": [[8.0, 11.016, 4.983], [5.285, 7.131, 14.015], [0.519, 6.301, 3.192], [1.845, 12.641, 2.679], [7.802, 9.373, 12.495], [7.108, 4.792, 2.044]], "Sb": [[1.817, 10.549, 11.61], [9.904, 7.685, 10.475], [2.925, 7.704, 8.948], [11.176, 1.933, 7.288], [12.937, 8.921, 8.788], [13.765, 7.171, 5.455], [3.196, 6.777, 6.261], [4.305, 13.902, 4.967], [7.938, 1.352, 10.646], [1.947, 8.213, 1.869], [6.933, 5.262, 12.992], [1.512, 13.347, 0.086], [13.033, 2.598, 3.413], [9.137, 13.904, 0.142], [5.706, 13.065, 1.184], [4.278, 2.598, 6.746], [11.19, 3.862, 11.092], [6.028, 6.153, 5.969], [4.497, 5.974, 1.799], [10.087, 12.341, 12.378], [14.069, 6.858, 10.547], [5.129, 9.35, 9.877], [3.299, 12.104, 7.005], [4.265, 11.6, 3.187], [2.73, 2.508, 1.706], [11.747, 6.436, 12.288], [4.288, 5.389, 10.101], [12.03, 4.23, 5.584], [11.264, 1.288, 14.248], [12.002, 7.669, 1.307], [5.632, 12.108, 8.82], [6.466, 0.982, 2.765], [1.354, 6.812, 13.8], [10.181, 10.168, 6.451], [9.394, 3.728, 8.748], [8.243, 8.772, 1.644], [10.798, 6.181, 7.998], [9.267, 13.636, 7.767], [11.655, 8.565, 4.034], [14.071, 9.799, 1.226], [1.863, 4.232, 6.756], [6.303, 14.318, 12.495], [3.777, 1.288, 9.96], [1.303, 9.367, 5.419], [5.557, 3.721, 4.415], [8.236, 3.054, 5.537], [7.069, 8.555, 7.961], [8.702, 10.83, 8.79], [5.684, 9.823, 5.686], [14.089, 12.533, 11.131], [0.931, 10.248, 8.036], [9.75, 4.833, 3.797], [13.005, 13.838, 2.529], [0.919, 3.003, 12.472], [13.745, 1.772, 8.648], [9.118, 0.637, 3.941], [14.1, 13.25, 8.292], [14.164, 11.356, 3.704], [10.947, 12.09, 1.548], [12.986, 1.662, 11.413]], "Se": [[1.949, 0.206, 4.03], [9.48, 7.258, 4.85], [1.714, 4.289, 3.772], [1.783, 0.708, 11.578], [7.503, 11.785, 11.75], [4.354, 13.207, 10.915], [3.359, 4.418, 14.439], [0.011, 8.91, 12.63], [3.479, 7.673, 12.527], [7.491, 13.29, 5.612], [2.831, 11.152, 13.957], [13.328, 5.462, 1.641], [12.257, 10.721, 10.558], [5.881, 7.981, 3.851], [7.876, 6.011, 10.672], [5.327, 2.37, 11.795], [9.61, 2.925, 12.995], [10.625, 2.374, 2.174], [6.145, 9.351, 0.082], [5.77, 4.202, 8.206], [12.77, 0.52, 4.92], [10.24, 14.23, 10.459], [6.872, 2.645, 0.79], [13.028, 5.042, 8.821], [11.344, 12.433, 6.416], [12.704, 12.589, 14.082], [2.172, 3.967, 9.545], [2.032, 14.21, 7.92], [3.774, 0.269, 0.232], [7.99, 11.339, 2.597], [6.738, 0.432, 8.492], [9.747, 9.693, 14.068], [0.46, 2.075, 0.454], [8.6, 6.037, 0.338]]}}, "run_times": ["melt and quench on a learned NEP in LAMMPS, and an anneal on PET-MAD-S 1.6, 6 runs (100 atoms): 866 to 1,388 s each on 4 vCPUs (AMD EPYC).", "r²SCAN+rVV10 relaxation in VASP, 6 runs (100 atoms): 549 to 1,542 s each on 16 vCPUs (AMD EPYC, Intel Xeon).", "r²SCAN response to a field in VASP, with no result, 3 runs: 92 to 135 s each on 16 vCPUs (AMD EPYC).", "r²SCAN+rVV10 elastic constants in VASP, 6 runs (100 atoms): 583 to 1,783 s each on 16 vCPUs (AMD EPYC, Intel Xeon).", "HSE06 levels in VASP, 4 runs (100 atoms): 194 to 307 s each on 16 vCPUs (AMD EPYC, Intel Xeon).", "r²SCAN optical spectrum in VASP, 4 runs (100 atoms): 519 to 886 s each on 16 vCPUs (AMD EPYC, Intel Xeon).", "r²SCAN response to a field in VASP (100 atoms): 6,677 s on 16 vCPUs (AMD EPYC)."]}